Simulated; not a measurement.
{"formula": "Ta4VRu3", "space_group": "P4/mmm", "property": "electric field gradients and quadrupole couplings", "method": {"name": "r²SCAN", "program": "dft", "known_error": "In our tests on 74 crystals, 83 quadrupole couplings of various elements lay typically 10% from the measured ones, and within 25% four times in five, though small ones can be far off."}, "notes": ["The gradients are for atoms at rest. Vzz is the tensor's principal value of largest size. A coupling is the size of eQVzz/h, for the isotope's tabulated quadrupole moment Q (Stone, IAEA, INDC(NDS)-0833, 2021). A site's number counts its element's sites in the structure's order.", "Spin–orbit coupling is left out, which can move the gradients at and beside Ta. In our tests it moved some heavy elements' by next to nothing, and Bi's in Bi₂Se₃ by over half."], "caution": "Some of these results are doubtful; see the notes after them.", "values": {"sites": {"Ta": {"Vzz_1e21_V_per_m2": 1.41, "asymmetry": 0.73, "isotope": "181Ta", "quadrupole_coupling_size_MHz": 108, "highest_NQR_line_MHz": 21.9}, "V": {"Vzz_1e21_V_per_m2": -0.32, "asymmetry": 0.0, "Vzz_axis": "along c", "isotope": "51V", "quadrupole_coupling_size_MHz": 0.402, "highest_NQR_line_MHz": 0.086}, "Ru1": {"Vzz_1e21_V_per_m2": -8.03, "asymmetry": 0.0, "isotope": "101Ru", "quadrupole_coupling_size_MHz": 89.3, "highest_NQR_line_MHz": 26.8}, "Ru2": {"Vzz_1e21_V_per_m2": 8.7, "asymmetry": 0.0, "isotope": "101Ru", "quadrupole_coupling_size_MHz": 96.8, "highest_NQR_line_MHz": 29.0}, "Ru3": {"Vzz_1e21_V_per_m2": 2.09, "asymmetry": 0.0, "isotope": "101Ru", "quadrupole_coupling_size_MHz": 23.3, "highest_NQR_line_MHz": 6.98}}}, "structure": {"cell": {"a": 4.445, "c": 6.307}, "sites": [["Ta", "4i", 0, 0.5, 0.2447], ["V", "1a", 0, 0, 0], ["Ru", "1b", 0, 0, 0.5], ["Ru", "1c", 0.5, 0.5, 0], ["Ru", "1d", 0.5, 0.5, 0.5]], "relaxed_in": "r²SCAN", "starting_structure": "a guess, made by putting other elements into another crystal's structure, and relaxing or resizing it with learned potentials"}, "ground_state": {"method": "r²SCAN", "program": "dft", "energy_above_hull_meV_per_atom": 5, "magnetic_order": "none"}, "notes_on_the_results": {"notes": ["At V, a coarser mesh of k-points changes the gradient by 9%.", "By Löwdin's projections, V's d orbitals hold 4.13 electrons, and dxy + dx²−y² − (dxz + dyz)/2 − dz² is −0.05, with z along the axis of Vzz. These counts move charge from anions to cations, so they compare only between sites with like neighbours, and to about 0.03 electron. A positive imbalance makes Vzz more positive, but uneven p orbitals, which aren't counted, often outweigh it.", "At Ta, Ru1, Ru2 and Ru3, a coarser mesh of k-points may change the gradient by up to a quarter, or by 0.04 × 10²¹ V/m² where it is small.", "The remaining notes are on the crystal's structure and ground state.", "Learned potentials relaxed some other structures of this formula and put them higher, and DFT didn't calculate them, so one may still be lower."]}, "run_times": {"this_property": ["r²SCAN single point with electric field gradients (8 atoms, 2,916 k-points): 14 s on 16 vCPUs (AMD EPYC).", "r²SCAN single point with electric field gradients (8 atoms, 1,372 k-points): 40 s on 4 vCPUs (AMD EPYC).", "r²SCAN single point (8 atoms, 720 k-points): 23 s on 4 vCPUs (AMD EPYC).", "Together these used 7.9 vCPU-minutes."]}}